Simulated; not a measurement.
{"step": "CH2CH* → CH2* + CH*", "face": "Rh(111)", "about": "Part of a network of reactions for the thermal atomic layer deposition of Rh on itself. The slab was cut from the crystal at rev-vdW-DF2's lattice (a = 3.811 Å), and is 6.6 Å thick, with its lowest 50% of atoms held. In rev-vdW-DF2's tests of this slab with Cl, CO and an adatom, a finer k-mesh than the energies' moved an energy of adsorption by up to 0.01 eV (0.6%), a wider cell (where the site was the same) by 0.04 eV (2.1%), and more held layers by 0.06 eV (3.0%), where the percentages are of those energies' mean size. The clean slab has no moment in rev-vdW-DF2, but r²SCAN+rVV10 has a magnetic state that is 3 meV an atom lower, which isn't used.", "method": "Plane-wave PAW DFT in our DFT code. rev-vdW-DF2 made the structures and vibrations, from starts that learned potentials proposed, and r²SCAN+rVV10, optB88-vdW and RPBE are single points on those structures. optB88-vdW is close kin to rev-vdW-DF2, so their agreement shows little, and RPBE has no dispersion, so it binds large fragments too weakly. A star marks what is adsorbed. Each fragment is alone in its cell on a clean face, where a film that grows is crowded and rough. Energies are electronic, with no zero-point energy unless they say so. The slab is Rh64, with its lowest 32 atoms held, in a cell of 1.01 nm² by 22.5 Å, with a dipole correction. Its k-mesh is 2×2 shifted for structures and 3×3 shifted for energies, which are extrapolated from a Gaussian smearing of 0.2 eV. Each energy had a search for lower electronic states. rev-vdW-DF2's also tested for a magnet, and the other methods have spin only where it found one. Wavenumbers are with the slab held still, so by the reduced mass the stretch of a bond to one of its atoms is too low, by up to about half where that atom is much the lighter. Reactants and products are each at their lowest found, and apart, from runs that aren't among those timed here. Atoms count as bonded within 1.22 times the sum of their covalent radii plus 0.1 Å, and hollows of different stacking aren't told apart.", "search": "The learned potential PET-MAD began 18 scans and 40 guesses with the bonds half made, and refined the lowest, which it also tried at 24 other places. Another learned potential climbed from 32 copies of the lowest tops. DFT tried 3 of the lowest paths, and a lower one may exist. Moves between sites and conformers are taken to be faster than the step. One calculator jumped between all these structures, which is the likely cause of any warning on its trajectory's energy.", "known_errors": ["Against 15 barriers of small molecules on Ru, Rh, Ir and NiAl, derived from measurements (three are those of functionals that match molecular beams, one of them RPBE), the mean absolute error was 0.41 eV (46% of the mean size) in rev-vdW-DF2, 0.50 (55%) in r²SCAN+rVV10, 0.35 (39%) in optB88-vdW and 0.16 (18%) in RPBE. On average rev-vdW-DF2 put the 7 from the gas 0.56 eV (77%) too low, the 5 splittings on the surface 0.29 eV (31%) too low and the 3 recombinations 0.28 eV (22%) too high. In rev-vdW-DF2, 29 differences between them of over 0.2 eV (0.87 on average) were 58% off, and 86% had the right sign. So rev-vdW-DF2 missed our pass mark (0.2 eV and 25%, with differences under 50% off and 85% right in sign). RPBE met it. Trends between faces are barely tested. No measured case had a halogen, a precursor or a large ligand, or was on Mo or a silicide.", "A random 162 steps were searched again on PET-MAD alone, about three times as hard and from another seed. In rev-vdW-DF2 its top was over 0.1 eV lower (about 14% of a typical barrier) in 24, and that much higher in 11. Only 10 of the lower ones were converged saddles that lead to the products, and those were at most 0.5 eV lower.", "As a test of the program alone, VASP made r²SCAN+rVV10 single points on the same structures for 1099 steps of smaller fragments without spin. Its barriers differed from our DFT code's by a mean 0.004 eV (0.6% of their mean size), and by at most 0.03."], "outcome": "The top is a saddle that was converged on DFT's forces, with a negative curvature along its mode. DFT relaxations from its two sides gave the structures before and after it. Those could stop at 0.05 eV/Å, so either may be a shelf and no true minimum.", "top_above_the_reactants_eV": {"rev-vdW-DF2": 0.88, "r²SCAN+rVV10": 0.93, "optB88-vdW": 0.93, "RPBE": 0.94, "range": "0.06 eV, 7% of their mean size (0.05 eV without RPBE)"}, "reaction_energy_eV": {"rev-vdW-DF2": -0.29, "r²SCAN+rVV10": -0.37, "optB88-vdW": -0.21, "RPBE": -0.2, "range": "0.17 eV, 64% of their mean size (0.16 eV without RPBE)", "signs": "agree"}, "rates": {"about": "By transition-state theory, at kT/h over the highest in free energy of the top and the two sides, with no tunnelling, diffusion or count of equivalent paths. Where two fragments meet, a constant is per site, and is to be multiplied by both coverages. The adsorbate's atoms vibrate harmonically on a rigid slab, with imaginary modes and those under 50 cm⁻¹ raised to that, which understates the entropy of what is loosely bound.", "°C": [200, 300, 400], "forward": {"rev-vdW-DF2_zero_point_change_to_the_top_eV": -0.07, "rev-vdW-DF2_prefactor_over_the_top_at_300_°C_per_s": "6.7e+12", "log10_rate_constant_per_s": {"rev-vdW-DF2": [4.1, 5.7, 6.8], "r²SCAN+rVV10": [3.6, 5.3, 6.4], "optB88-vdW": [3.6, 5.3, 6.5], "RPBE": [3.5, 5.2, 6.4], "range": [0.6, 0.5, 0.4], "range_without_RPBE": [0.5, 0.4, 0.4]}}, "backward": {"rev-vdW-DF2_zero_point_change_to_the_top_eV": 0.04, "rev-vdW-DF2_prefactor_over_the_top_at_300_°C_per_s": "1.0e+13", "log10_rate_constant_per_s": {"rev-vdW-DF2": [0.1, 2.4, 4.0], "r²SCAN+rVV10": [-1.3, 1.2, 3.0], "optB88-vdW": [0.4, 2.7, 4.2], "RPBE": [0.5, 2.7, 4.2], "range": [1.8, 1.5, 1.2], "range_without_RPBE": [1.7, 1.5, 1.2]}}}, "in_rev-vdW-DF2": {"apart": {"CH2CH*": "C to 3 Rh; H to 1 Rh; C to 1 Rh", "CH2*": "C to 3 Rh; H to 1 Rh", "CH*": "C to 3 Rh"}, "along_the_path": {"before": {"eV_against_the_top_on_the_structures_mesh": -0.73, "parting_C1–C3_Å": 1.42, "bonded": "C to 2 Rh (×2); H to 1 Rh"}, "top": {"eV_against_the_top_on_the_structures_mesh": 0.0, "parting_C1–C3_Å": 1.87, "bonded": "C to 3 Rh; C to 2 Rh"}, "after": {"eV_against_the_top_on_the_structures_mesh": -1.05, "parting_C1–C3_Å": 2.84, "bonded": "C to 3 Rh (×2); H to 1 Rh"}}, "at_the_top": {"bonds_to_the_slab_Å": {"C1–Rh(s)": [2.0, 2.01, 2.1], "C3–Rh(s)": [2.07, 2.17]}, "own_bonds_Å": {"C1–H2": 1.1, "C1–C3": 1.87, "C3–H4": 1.1, "C3–H5": 1.1}, "bader_charge_e": -0.39, "bader_charges_e": {"C1": -0.35, "H2": 0.09, "C3": -0.26, "H4": 0.08, "H5": 0.05}, "work_function_eV": {"clean": 5.43, "with_it": 4.96}, "d_band_centre_of_the_bonded_atoms_when_clean_eV": -1.77, "largest_move_of_a_slab_atom_Å": 0.12, "wavenumbers_cm-1": "471i 177 267 389 477 496 550 689 760 830 918 1296 2906 2958 2980", "structure_Å": "C1 0.00 0.00 1.35; H2 0.41 -0.14 2.36; C3 -1.78 0.45 1.72; H4 -1.44 1.28 2.36; H5 -2.35 -0.27 2.33; Rh(s) 1.44 -0.87 0.08; Rh(s) 0.12 1.53 0.06; Rh(s) -1.29 -0.90 0.09; Rh(s) -2.64 1.45 0.12"}}, "run_times": ["a search for a fragment's poses with the learned potential PET-MAD (69 atoms): 89 s on 16 vCPUs (AMD EPYC).", "a search for a step's saddles with the learned potential PET-MAD (69 atoms): 400 s on 16 vCPUs (AMD EPYC).", "rev-vdW-DF2 search for a saddle and its ends in our DFT code, with the learned potential PET-MAD choosing the steps (69 atoms): 612 s on 16 vCPUs (AMD EPYC).", "rev-vdW-DF2 relaxation of a slab in our DFT code (64 atoms): 27 s on 16 vCPUs (AMD EPYC).", "rev-vdW-DF2 single point on a slab in our DFT code, with a search for lower electronic states, 3 runs (64 to 69 atoms): 21 to 265 s each on 16 vCPUs (AMD EPYC).", "r²SCAN+rVV10 single point on a slab in our DFT code, with a search for lower electronic states, 2 runs (64 to 69 atoms): 103 to 153 s each on 16 vCPUs (AMD EPYC).", "optB88-vdW single point on a slab in our DFT code, with a search for lower electronic states, 2 runs (64 to 69 atoms): 40 to 43 s each on 16 vCPUs (AMD EPYC).", "RPBE single point on a slab in our DFT code, with a search for lower electronic states, 2 runs (64 to 69 atoms): 26 to 35 s each on 16 vCPUs (AMD EPYC).", "searches for saddles and their ends with a learned potential, and not DFT (69 atoms): 9 s on one shared H100.", "rev-vdW-DF2 force constants of an adsorbate by finite differences in our DFT code (69 atoms): 311 s on 16 vCPUs (AMD EPYC)."]}